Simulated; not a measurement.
{"formula": "Sr3TeSe2", "space_group": "Immm", "property": "effective masses", "method": {"name": "r²SCAN+rVV10 without spin–orbit coupling or phonons, as the bare bands' conductivity masses, averaged over each edge's carriers at 300 K", "program": "The DFT code and BoltzTraP2 26.3.1", "known_error": "In our tests against HSE06 with spin–orbit coupling, r²SCAN's mean masses were 8% off for the electrons of 12 semiconductors and 13% off for the holes of nine, which were mostly too light."}, "notes": ["A carrier's mass is the harmonic mean over directions.", "The distance to the next band is the least at one k-point, among the states within 0.1 eV of the edge.", "Spin–orbit coupling on its heavy atoms can change the masses markedly.", "Coordinates of k are in the reciprocal axes of the conventional cell.", "The remaining notes are on the crystal's structure and ground state.", "The gap in r²SCAN+rVV10 is typically 20 to 30% too narrow, by our tests.", "With spin–orbit coupling a gap in r²SCAN+rVV10 is usually too narrow, so it needn't be nearer the real one than the gap without."], "caution": "The crystal's structure or ground state is in some doubt; see the notes after the results.", "values": {"electron_mass_mₑ": 0.39, "electron_masses_by_direction_mₑ": {"along b": 0.34, "along a": 0.41, "along c": 0.42}, "electron_density_of_states_mass_mₑ": 0.86, "effective_density_of_conduction_states_at_300_K_per_cm3": 2e+19, "conduction_bottom_at": "zone-boundary point k = (0.5, 0, 0.5)", "distance_to_the_next_conduction_band_eV": 0.5, "hole_mass_mₑ": 0.59, "hole_masses_by_direction_mₑ": {"along a": 0.31, "along c": 0.88, "along b": 1.4}, "hole_density_of_states_mass_mₑ": 0.66, "effective_density_of_valence_states_at_300_K_per_cm3": 1.3e+19, "valence_top_at": "Γ", "distance_to_the_next_valence_band_eV": 0.07}, "structure": {"cell": {"a": 4.504, "b": 6.409, "c": 13.557}, "sites": [["Sr", "2a", 0, 0, 0], ["Sr", "4i", 0, 0, 0.3231], ["Te", "2d", 0.5, 0, 0.5], ["Se", "4j", 0.5, 0, 0.1651]], "relaxed_in": "r²SCAN+rVV10", "starting_structure": "a calculated one from the Alexandria database"}, "ground_state": {"method": "r²SCAN+rVV10", "program": "dft", "energy_above_hull_meV_per_atom": 22, "magnetic_order": "none"}, "notes_on_the_results": {"notes": ["The remaining notes are on the crystal's structure and ground state.", "Another structure of this formula, one from OQMD in space group P-3m1, lies 7 meV per atom below the crystal."]}, "run_times": {"this_property": ["r²SCAN+rVV10 single point with band energies (6 atoms, 48 k-points, bands at 50 k-points): 12 s on 4 vCPUs (AMD EPYC).", "r²SCAN+rVV10 single point with band energies, 5 runs (6 atoms, 48 k-points): from 7 s (bands at 256 k-points) to 13 s (bands at 208 k-points) on 16 vCPUs (AMD EPYC), summing to 50 s.", "BoltzTraP2, band interpolation and Boltzmann transport (6 atoms, 5 bands, 725 irreducible k-points): 27 s on 4 vCPUs (AMD EPYC).", "Together these used 16 vCPU-minutes."]}}